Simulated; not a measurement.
{"formula": "Pb4SeS3", "space_group": "R-3m", "property": "effective masses", "method": {"name": "r²SCAN+rVV10 without spin–orbit coupling or phonons, as the bare bands' conductivity masses, averaged over each edge's carriers at 300 K", "program": "The DFT code and BoltzTraP2 26.3.1", "known_error": "In our tests on two lead chalcogenides, of whose gaps spin–orbit coupling takes much, masses without it were about four times the measured ones or more."}, "notes": ["A carrier's mass is the harmonic mean over directions.", "The distance to the next band is the least at one k-point, among the states within 0.1 eV of the edge.", "Coordinates of k are in the reciprocal axes of the conventional cell.", "The remaining notes are on the crystal's structure and ground state.", "The ground state's two gaps alone don't show whether spin–orbit coupling has inverted the bands.", "Without spin–orbit coupling, the gap in r²SCAN+rVV10 of a compound of Pb, Bi or Po can be far wider than the real one, as it is in PbTe and Bi₂Te₃.", "With spin–orbit coupling a gap in r²SCAN+rVV10 is usually too narrow, unless the bands are inverted, so it needn't be nearer the real one than the gap without."], "caution": "Some of these results are doubtful; see the notes after them.", "structure": {"cell": {"a": 4.237, "c": 41.518}, "sites": [["Pb", "6c", 0, 0, 0.1258], ["Pb", "6c", 0, 0, 0.3773], ["Se", "3a", 0, 0, 0], ["S", "3b", 0, 0, 0.5], ["S", "6c", 0, 0, 0.2485]], "relaxed_in": "r²SCAN+rVV10", "starting_structure": "a calculated one from the Materials Project"}, "values": {"electron_mass_mₑ": 0.18, "electron_density_of_states_mass_mₑ": 0.43, "effective_density_of_conduction_states_at_300_K_per_cm3": 7e+18, "conduction_bottom_at": "zone-boundary point k = (0, 0.5, 1)", "distance_to_the_next_conduction_band_eV": 1.31, "hole_mass_mₑ": 0.16, "hole_masses_by_direction_mₑ": {"in the ab plane": 0.15, "along c": 0.16}, "hole_density_of_states_mass_mₑ": 0.31, "effective_density_of_valence_states_at_300_K_per_cm3": 4.4e+18, "valence_top_at": "Γ", "distance_to_the_next_valence_band_eV": 0.84}, "ground_state": {"method": "r²SCAN+rVV10", "program": "dft", "energy_above_hull_meV_per_atom": 4, "magnetic_order": "none"}, "notes_on_the_results": {"notes": ["Spin–orbit coupling, which is left out, takes much of HSE06's gap, so the real masses may be far from these, and even several times lighter.", "The conduction band comes within 0.02 eV of its bottom at Γ too.", "Spin–orbit coupling may invert these bands, which would make these masses false."]}, "run_times": {"this_property": ["r²SCAN+rVV10 single point with band energies (8 atoms, 121 k-points, bands at 30 k-points): 12 s on 4 vCPUs (Intel Xeon).", "r²SCAN+rVV10 single point with band energies, 5 runs (8 atoms, 121 k-points): from 7 s (bands at 258 k-points) to 27 s (bands at 320 k-points) on 16 vCPUs, summing to 60 s.", "BoltzTraP2, band interpolation and Boltzmann transport (8 atoms, 2 bands, 650 irreducible k-points): 18 s on 4 vCPUs (AMD EPYC).", "Together these used 18 vCPU-minutes."]}}